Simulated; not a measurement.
{"formula": "Tl4TeSe4", "space_group": "C2/m", "property": "band gap", "method": {"name": "HSE06, without phonons or spin–orbit coupling, but for the values that name the coupling", "program": "dft", "known_error": "In our tests on 27 semiconductors to which it gave under 1 eV, HSE06 missed the measured gap by 0.2 eV on average."}, "notes": ["HSE06's band edges were sought on its k-mesh, at points where the ground state's bands lie at or near their edges, and where its own levels pointed to a narrower gap. So a place that symmetry doesn't fix is usually taken from those bands, and is only rough.", "The change that spin–orbit coupling makes to the gap is from HSE06 made self-consistent with it.", "The gap with the coupling is the one to compare with measurement.", "In our tests on 16 gaps under 4 eV, HSE06 with the coupling was 0.2 eV narrower than measured on average, and it can be 1 eV narrower in an ionic crystal.", "Coordinates of k are in the reciprocal axes of the conventional cell."], "caution": "Some of these results are doubtful; see the notes after them.", "structure": {"cell": {"a": 13.799, "b": 4.157, "c": 10.702, "beta": 121.57}, "sites": [["Tl", "4i", 0.1774, 0, 0.7515], ["Tl", "4i", 0.4197, 0, 0.6011], ["Te", "2a", 0, 0, 0], ["Se", "4i", 0.1777, 0, 0.2943], ["Se", "4i", 0.3884, 0, 0.0575]], "relaxed_in": "r²SCAN+rVV10", "starting_structure": "a calculated one from the Alexandria database"}, "values": {"band_gap_eV": 0.19, "gap_type": "indirect", "valence_top_at": "zone-boundary point k = (0, 0, 0.5)", "conduction_bottom_at": "near k = (1.01, 0, −0.26)", "least_direct_gap_eV": 0.71, "least_direct_gap_at": "near k = (1.06, 0, −0.19)", "band_gap_with_spin_orbit_eV": 0.06, "least_direct_gap_with_spin_orbit_eV": 0.57}, "ground_state": {"method": "r²SCAN+rVV10", "program": "dft", "energy_above_hull_meV_per_atom": 0, "band_gap_eV": 0.0, "band_gap_with_spin_orbit_eV": 0.0, "magnetic_order": "none"}, "notes_on_the_results": {"notes": ["In so narrow a gap the coupling may have inverted the bands, which this calculation doesn't check.", "The remaining notes are on the crystal's structure and ground state.", "The ground state's bands, in r²SCAN+rVV10, touch or overlap only slightly, and that functional can close a real gap."]}, "run_times": {"this_property": ["HSE06 single point with band energies, 11 runs (9 atoms): from 14 s (24 k-points, bands at 9 k-points) to 38 s (81 k-points, bands at 10 k-points) on 16 vCPUs, summing to 4.3 min.", "HSE06+SOC single point with band energies, 3 runs (9 atoms, 36 k-points): from 85 s (bands at 10 k-points) to 5.9 min (bands at 11 k-points) on 32 vCPUs, summing to 12 min.", "Together these used 7.5 vCPU-hours."]}}